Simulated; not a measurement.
{"formula": "Ca2NF", "space_group": "Fd-3m", "property": "lattice thermal conductivity", "of": {"temperature_K": 600}, "method": {"name": "the phonons' Boltzmann equation with three-phonon, four-phonon and isotope scattering, and wave-like tunnelling between branches, on forces from r²SCAN", "program": "The DFT code, phono3py 4.13 and FourPhonon 1.3, with our own scripts for the force constants", "known_error": "In our tests near 300 K, some in PBEsol, crystals that were too anharmonic for this method or had imaginary modes came out at 0.3 to 4 times the measured value."}, "notes": ["The crystal is taken as perfectly ordered, and any mixing of its elements on one kind of site, as in a solid solution, would usually lower the conductivity, and greatly if their masses differ widely.", "Wavevectors q are in the reciprocal axes of the conventional cell.", "The remaining notes are on the crystal's structure and ground state.", "The gap in r²SCAN is typically 20 to 30% too narrow, by our tests."], "caution": "Some of these results are doubtful; see the notes after them.", "structure": {"origin_choice": 2, "cell": {"a": 9.93}, "sites": [["Ca", "32e", 0.2396, 0.2396, 0.2396], ["N", "16c", 0, 0, 0], ["F", "16d", 0.5, 0.5, 0.5]], "relaxed_in": "r²SCAN", "starting_structure": "a calculated one from the Open Quantum Materials Database"}, "values": {"conductivity_W_per_m_K": null}, "ground_state": {"method": "r²SCAN", "program": "dft", "energy_above_hull_meV_per_atom": 0, "magnetic_order": "none"}, "notes_on_the_results": {"notes": ["The conductivity isn't settled, since at 600 K the calculated widths of its phonons are on average 13.2% of their frequencies, and we trust this perturbation theory only up to 8%. Without four-phonon scattering, whose calculated rates are unsure once they are so high, the mean width would be 5.8%. The fitted force constants give no imaginary phonon.", "The solution itself came to 2.10 W/(m K), as a mean over directions. That and the figures below may be far off, and count as no values. In our tests, crystals that were too anharmonic mostly came out at 0.4 to 0.9 times their measured conductivities, but CuI at 4 times. The force constants were fitted to the forces in 40 randomly displaced supercells, with Born charges found by perturbation theory with r²SCAN.", "The heat capacity is 2.61 MJ/(m³ K). In displacements as large as classical thermal motion's, the cubic forces are 21% of the harmonic ones. The strongest bonds set that figure, which says little of a loosely held atom. Over all the modes, most of which carry little heat, the phonons' widths are on average 13.2% of their frequencies, and would be 5.8% without four-phonon scattering. Four-phonon collisions make 22% of the scattering of those that carry the heat.", "Half of the heat is carried by phonons below 61 cm⁻¹, and nine tenths below 310, in a spectrum that reaches 568. Half is carried by free paths of over 12 nm, in modes that hold 0.43% of the heat capacity. Half is carried by phonons that are faster than 4.0 km/s, and half by those that live longer than 3.1 ps. These medians follow whichever modes still carry the heat, so more scattering can raise them.", "By frequency, in steps of 50 cm⁻¹ from zero, the shares of the heat are 25, 46, 4, 2, 7, 4, 4, 2 and 3%, with 2% above 450. By branch, counted from the lowest at each wavevector, the first 6 carry 20, 34, 20, 0, 1 and 0%, and the other 42 together 25%.", "These are the 8 modes with the largest shares of the heat on this mesh of 343 wavevectors, each with its number of equivalent wavevectors, its frequency, speed and lifetime, and their joint share: branch 3 at q = (1/7, 1/7, 1/7), ×8, 58 cm⁻¹, 6.8 km/s, 6.2 ps, 14.0%; branch 2 at q = (2/7, 0, 0), ×6, 41 cm⁻¹, 4.2 km/s, 18 ps, 11.0%; branch 1 at q = (2/7, 0, 0), ×6, 41 cm⁻¹, 4.2 km/s, 18 ps, 11.0%; branch 2 at q = (2/7, 2/7, 0), ×12, 59 cm⁻¹, 4.3 km/s, 9.0 ps, 9.3%; branch 2 at q = (4/7, 2/7, 0), ×24, 90 cm⁻¹, 3.9 km/s, 3.5 ps, 4.8%; branch 2 at q = (3/7, 1/7, 1/7), ×24, 64 cm⁻¹, 3.6 km/s, 1.8 ps, 2.5%; branch 3 at q = (3/7, 1/7, 1/7), ×24, 100 cm⁻¹, 5.2 km/s, 0.88 ps, 2.5%; branch 1 at q = (4/7, 0, 0), ×6, 79 cm⁻¹, 3.6 km/s, 5.6 ps, 1.7%. The modes nearest Γ also stand for the longer waves that the mesh misses, so their shares, and those of the lowest frequencies, depend on the mesh. The four-phonon rates are sampled at random, so the lifetime and share of a mode that is scattered mostly that way can be far off.", "It would be 28% higher without four-phonon scattering, 1% higher with one isotope of each element, and the same by relaxation times. Tunnelling between modes gives 31% of it, or 0.64 W/(m K), which is left out of the shares of the heat above. Our own correction for the longest sound waves, which phono3py's mesh samples poorly, gives 13% of the conductivity. In grains of 100 nm, whose walls scatter every phonon, it is 1.78 W/(m K), or 85% as much. Of the heat in those grains, tunnelling aside, half is carried below 87 cm⁻¹ and nine tenths below 337, and the lowest three branches carry 66%. Tunnelling isn't calculated again for the mean values without four-phonon scattering, with one isotope of each element and in grains, but is held at 0.64 W/(m K).", "By the fitted force constants, the lowest optical mode at Γ is 112 cm⁻¹, with 93% of its kinetic energy on F; and the lowest mode of the waves that double the cell, at L, is 86 cm⁻¹, moving the atoms mostly across the wavevector, with 82% of its kinetic energy on Ca and 12% on N.", "At 600 K its phonons are strongly damped. Heat then also shifts their frequencies, which is left out, and can change the value by a third or more.", "A separate calculation of its harmonic spectrum, by frozen waves, found no imaginary mode at its own wavevectors."]}, "run_times": {"this_property": ["Drawing of randomly displaced supercells: 1 s on 4 vCPUs (AMD EPYC).", "r²SCAN single point, 32 runs: from 13 s (64 atoms, 2 k-points) to 29 s (48 atoms, 4 k-points) on 4 vCPUs (AMD EPYC), summing to 10 min.", "r²SCAN single point, 12 runs: from 9 s to 25 s (both of those: 80 atoms, 4 k-points) on 16 vCPUs, summing to 3.1 min.", "r²SCAN DFPT permittivity and Born charges with their ground state (16 atoms, 4×4×4 k-mesh, further k-points of its own for the field's response): 15 s on 16 vCPUs (AMD EPYC).", "phono3py and FourPhonon, phonon Boltzmann transport with three-phonon scattering and randomly sampled four-phonon processes, after a fit of force constants to given forces (16 atoms, 343 three-phonon q-points): 47 s on 16 vCPUs (AMD EPYC).", "Together these used 1.8 vCPU-hours."]}}